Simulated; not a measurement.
{"formula": "AgIn3As2S2", "space_group": "P-4m2", "property": "lattice thermal conductivity", "of": {"temperature_K": 600}, "method": {"name": "the phonons' Boltzmann equation with three-phonon, four-phonon and isotope scattering, and wave-like tunnelling between branches, on forces from r²SCAN+rVV10", "program": "The DFT code, phono3py 4.13 and FourPhonon 1.3, with our own scripts for the force constants", "known_error": "In our test of r²SCAN near 300 K on 7 crystals with such strongly damped phonons, it was typically a factor of 1.4 from the measured value, and mostly too low."}, "notes": ["The crystal is taken as perfectly ordered, and any mixing of its elements on one kind of site, as in a solid solution, would usually lower the conductivity, and greatly if their masses differ widely.", "The conductivity is a mean over directions, for the perfect lattice as it is at 0 K, whether or not that survives to this temperature.", "The force constants were fitted to the forces in 140 randomly displaced supercells, without the long-range forces of Born charges, for which the crystal's gap in r²SCAN+rVV10 is too narrow.", "The strongest bonds set the cubic forces' share, which says little of a loosely held atom.", "The carriers' medians are weighted by the heat that each mode carries, and that of the free path needn't be the product of the other two. These medians follow whichever modes still carry the heat, so more scattering can raise them.", "The carriers' speed along a direction is only its part that way, and the figures that name no direction are of the mean.", "Branches are counted from the lowest at each wavevector.", "The phonons' mesh has 1,445 wavevectors, and a listed mode's share of the heat is that of all its equivalent wavevectors together. The modes nearest Γ also stand for the longer waves that the mesh misses, so their shares, and those of the lowest frequencies, depend on the mesh. The four-phonon rates are sampled at random, so the lifetime and share of a mode that is scattered mostly that way can be far off.", "Tunnelling between branches is in the conductivity, and is left out of the shares of the heat and of the medians.", "The grains' walls are taken to scatter every phonon. The values by axis within one grain have the bulk crystal's tunnelling.", "An element's sites are numbered in the order in which the structure lists them.", "Wavevectors q are in the reciprocal axes of the conventional cell.", "The remaining notes are on the crystal's structure and ground state.", "r²SCAN+rVV10 puts Cu's and Ag's filled d levels too high, so such a compound's gap is typically 0.6 to 1.1 eV too narrow, and can close."], "caution": "Some of these results are doubtful; see the notes after them.", "values": {"conductivity_W_per_m_K": 0.75, "conductivity_by_axis_W_per_m_K": {"a": 0.95, "b": 0.95, "c": 0.33}, "isotopically_pure_conductivity_W_per_m_K": 0.75, "conductivity_in_100_nm_grains_W_per_m_K": 0.68, "conductivity_by_axis_within_one_100_nm_grain_W_per_m_K": {"a": 0.88, "b": 0.88, "c": 0.28}, "frequency_below_which_heat_is_carried_in_100_nm_grains_cm-1": {"50%": 54, "90%": 133}, "percent_of_heat_by_the_lowest_three_branches_in_100_nm_grains": 28, "lattice_thermal_diffusivity_mm2_per_s": 0.48, "isochoric_heat_capacity_MJ_per_m3_K": 1.56, "heat_carriers": {"median_free_path_nm": 4.0, "median_speed_km_per_s": 1.5, "median_lifetime_ps": 2.8, "percent_of_heat_capacity_that_carries_half_the_heat": 3.8}, "heat_carriers_along_the_best_direction": {"median_speed_km_per_s": 1.3, "median_lifetime_ps": 2.7, "percent_of_heat_capacity_that_carries_half_the_heat": 2.6}, "heat_carriers_along_the_worst_direction": {"median_speed_km_per_s": 1.5, "median_lifetime_ps": 14, "percent_of_heat_capacity_that_carries_half_the_heat": 0.06}, "frequency_below_which_heat_is_carried_cm-1": {"50%": 52, "90%": 131}, "percent_of_heat_by_frequency_cm-1": {"0 to 20": 18, "20 to 40": 15, "40 to 60": 30, "60 to 80": 13, "80 to 100": 7, "100 to 120": 4, "120 to 140": 6, "140 to 160": 3, "over 160": 4}, "percent_of_heat_by_branch": {"1": 13, "2": 11, "3": 9, "4": 9, "5": 8, "6": 6, "7 to 24": 43}, "modes_that_carry_the_most_heat": [{"branch": 1, "at": "q = (1/17, 0, 0)", "equivalent_wavevectors": 4, "frequency_cm-1": 7, "speed_km_per_s": 1.5, "lifetime_ps": 130, "percent_of_heat": 4.4}, {"branch": 3, "at": "q = (0, 0, 1/5)", "equivalent_wavevectors": 2, "frequency_cm-1": 21, "speed_km_per_s": 3.7, "lifetime_ps": 16, "percent_of_heat": 2.1}, {"branch": 3, "at": "q = (1/17, 0, 0)", "equivalent_wavevectors": 4, "frequency_cm-1": 20, "speed_km_per_s": 4.0, "lifetime_ps": 7.7, "percent_of_heat": 1.9}, {"branch": 2, "at": "q = (1/17, 0, 0)", "equivalent_wavevectors": 4, "frequency_cm-1": 9, "speed_km_per_s": 2.0, "lifetime_ps": 27, "percent_of_heat": 1.6}, {"branch": 1, "at": "q = (1/17, 0, 1/5)", "equivalent_wavevectors": 8, "frequency_cm-1": 12, "speed_km_per_s": 1.6, "lifetime_ps": 18, "percent_of_heat": 1.4}, {"branch": 2, "at": "q = (1/17, 0, 1/5)", "equivalent_wavevectors": 8, "frequency_cm-1": 13, "speed_km_per_s": 1.6, "lifetime_ps": 15, "percent_of_heat": 1.1}, {"branch": 1, "at": "q = (1/17, 1/17, 0)", "equivalent_wavevectors": 4, "frequency_cm-1": 12, "speed_km_per_s": 1.9, "lifetime_ps": 21, "percent_of_heat": 1.0}, {"branch": 1, "at": "q = (1/17, 1/17, 1/5)", "equivalent_wavevectors": 8, "frequency_cm-1": 12, "speed_km_per_s": 1.3, "lifetime_ps": 22, "percent_of_heat": 1.0}], "heat_capacity_weighted_anharmonic_linewidth_percent_of_frequency": 7.5, "that_linewidth_without_four_phonon_scattering_percent": 3.2, "cubic_forces_at_classical_thermal_displacements_percent_of_harmonic": 29, "four_phonon_percent_of_heat_carrying_phonons_scattering": 47, "tunnelling_percent_of_conductivity": 19}, "structure": {"cell": {"a": 4.205, "c": 11.831}, "sites": [["Ag", "1a", 0, 0, 0], ["In", "1d", 0, 0, 0.5], ["In", "2f", 0.5, 0.5, 0.2386], ["As", "2g", 0, 0.5, 0.3689], ["S", "2g", 0, 0.5, 0.8788]], "relaxed_in": "r²SCAN+rVV10", "starting_structure": "a calculated one, made by putting other elements into a structure from the Materials Project or the Crystallography Open Database and relaxing it with the learned potential PET-OMat"}, "ground_state": {"method": "r²SCAN+rVV10", "program": "dft", "energy_above_hull_meV_per_atom": 42, "magnetic_order": "none"}, "notes_on_the_results": {"notes": ["The conductivity would be 114% higher without four-phonon scattering, and 2% lower in the relaxation-time approximation. The rise without four-phonon scattering is more than those collisions' share suggests, partly since it rests on modes with little other scattering, which are sampled coarsely.", "Our own correction for the longest sound waves, which phono3py's mesh samples poorly, gives 6% of the conductivity.", "Tunnelling isn't calculated again for the mean values without four-phonon scattering, with one isotope of each element and in grains, but is held at 0.14 W/(m K).", "By the fitted force constants, the lowest optical mode at Γ is 31 cm⁻¹, moving the atoms mostly perpendicular to c, with 68% of its kinetic energy on Ag, 17% on In (13% on In2) and 11% on S; and the lowest mode of the waves that double the cell, at Z, is 19 cm⁻¹, moving the atoms mostly perpendicular to c, with 41% of its kinetic energy on In (27% on In2 and 14% on In1), 33% on Ag and 19% on As. Under 40 cm⁻¹ the fit can be off by tens of cm⁻¹, and can hide a weak instability.", "At 600 K its phonons are strongly damped. Heat then also shifts their frequencies, which is left out, and can change the value by a third or more.", "The fitted force constants give no imaginary phonon.", "Its harmonic spectrum, by frozen waves, leaves it unsettled whether any mode is imaginary."]}, "run_times": {"this_property": ["Drawing of randomly displaced supercells: 1 s on 4 vCPUs (AMD EPYC).", "r²SCAN+rVV10 single point, 115 runs: from 25 s (32 atoms, 18 k-points) to 7.1 min (40 atoms, 18 k-points) on 4 vCPUs, summing to 2.2 h.", "r²SCAN+rVV10 single point, 27 runs: from 11 s (24 atoms, 30 k-points) to 57 s (40 atoms, 24 k-points) on 16 vCPUs, summing to 9.0 min.", "r²SCAN+rVV10 single point, 2 runs (40 atoms): 3 s (24 k-points) and 3 s (18 k-points) on one H100 GPU.", "phono3py and FourPhonon, phonon Boltzmann transport with three-phonon scattering and randomly sampled four-phonon processes, after a fit of force constants to given forces (8 atoms, 1,445 three-phonon q-points): 3.0 min on 16 vCPUs (AMD EPYC).", "Together these used 12 vCPU-hours and 7 s of an H100."]}}